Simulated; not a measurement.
{"reaction": "[Co(C₃H₄N₂)(H₂O)₅]³⁺ + C₃H₄N₂ ⇌ [Co(C₃H₄N₂)₂(H₂O)₄]³⁺ + H₂O", "what": "Binding of C₃H₄N₂, to give Co(III) with 2 × pyrazole, at a net charge of +3", "ligand": {"name": "pyrazole", "as_a_neutral_molecule": "C₃H₄N₂", "SMILES_without_its_movable_protons,_and_with_its_donors_numbered": "c1cc[n-:1][n:2]1"}, "about": "An equilibrium in water at 25 °C and infinite dilution, of the sort that decides what wet etches, cleans and polishes dissolve and keep in solution. A complex here has one central atom, and is given in its lowest form found, with whatever number of bound waters that has. Ions and ligands are crossed to fill series, so many of these species would really precipitate, polymerise or react further, or form too slowly to be seen, and none of that is considered.", "series": ["Binding of C₃H₄N₂, to give M(III) with 2 × pyrazole, at a net charge of +3", "Binding of L, with a charge of 0, to give Co(III) with 2 × L, at a net charge of +3", "Binding of C₃H₄N₂, to give Co(III) with n × pyrazole, at a net charge of +3"], "method": {"solvent": "There are two models of the water, both inside a continuum. The fuller one gives each solute 12 explicit outer waters, beyond any that are bound to its centre. The other has no outer waters. The continuum has no hydrogen bonds, and hydrates small or highly charged ions too weakly, so without outer waters a reaction that neutralises charge is often too favourable by many powers of ten.", "structures": "The learned potential OrbMol-v2, with a cheap continuum and corrections from DFT, searched the number of bound waters, the donors, the protons' places, the shape and the conformation. The lowest forms were then relaxed in B3LYP-D4 by PySCF, in C-PCM water with SMD's radii, with def2-SVP on H to F, def2-TZVP on heavier atoms (less the main groups' f functions), and diffuse functions on N, chalcogens and halogens. They were ranked by their free energy in ωB97M-V, the main method, less 8 kJ/mol for each bound water, which is our estimate of its gain from outer waters. The lowest was given outer waters, as were any close second and any likely form with one or two more bound waters, which may last only among outer ones. The lowest of those was then taken, by that method and the potential's vibrations, or by DFT's own where those were in doubt. It's used in every method. The model with no outer waters uses the form from which that cluster was begun, which needn't be its own lowest. Except under its clusters, a species is described below as it is with no outer waters.", "outer_waters": "The learned potential searched about 250 arrangements of the outer waters on that form, and B3LYP-D4 relaxed the whole of the likeliest cluster in which the solute keeps its protons and ligands. Its vibrations are from one-sided differences of DFT's forces, less the potential's estimate of their anharmonic error. A solute X has the chemical potential of X(H₂O)₁₂, less that of (H₂O)₁₂ at a twelfth of the liquid's concentration. One minimum so stands for the liquid's many arrangements. Bound waters may come off as it relaxes, which leaves more than 12 outer ones, and those further ones are subtracted at water's own chemical potential. The solute's conformation isn't searched again among the waters, so it may keep an inner hydrogen bond that they would really open. A free ligand, or an ion with only water's ligands, usually has the mean of two or three independent searches. Any CCSD(T) value with outer waters is ωB97M-V's, plus what CCSD(T) changes in the reaction without them, in which each proton is for this counted as H₃O⁺ less H₂O. There is none if a species has another form among the waters.", "free_energies": "All methods share the terms for nuclear motion: a rigid rotor with B3LYP-D4's unscaled harmonic vibrations, from differences of its forces, with Grimme's free-rotor entropy for modes under about 100 cm⁻¹. Small imaginary wavenumbers, which waters' nearly free turns often give, count as real. The terms include the spin's multiplicity and the symmetry number, which for a complex and its clusters is that of its donors on the nearest ideal polyhedron, halved if it's chiral and its ligand isn't. A linear complex has the whole molecule's, if that is larger. Other forms, conformers and orbital degeneracy aren't counted. Solutes are at 1 mol/L, and water is the pure liquid.", "stand_ins": "So it searched again, with a closed-shell element standing in for the centre, for the forms of [Co(C₃H₄N₂)(H₂O)₅]³⁺, and for the forms of [Co(C₃H₄N₂)₂(H₂O)₄]³⁺. DFT relaxed both results with the real element, and the second was taken if it was clearly lower or a new form.", "energies": "Final energies are single points by PySCF, in the def2-TZVPD basis with density fitting, in SMD's continuum of water at 25 °C, with SMD18's radii for Br and I and at least 2 Å for each metal. Elements past Kr have def2's scalar-relativistic core potentials, and there is no other relativity, no spin–orbit coupling and no counterpoise correction. The second continuum is C-PCM, with 1.2 times the van der Waals radii (1.32 Å for H, and at least 2.4 Å for metals) and no surface tensions. The values in a vacuum are on the same structures. There most ions with two or more negative charges don't bind their last electrons, which only the basis holds in.", "water": "With outer waters, a water molecule's chemical potential is the step from (H₂O)₁₂ to (H₂O)₁₃, by the means of about 16 searches of each. Without them, it's that of one molecule in the continuum, at 55.34 mol/L.", "properties": "Charges, spins and Wiberg's bond orders are of ωB97M-V's orbitals in SMD, in intrinsic atomic orbitals that are built on the free atoms' Hartree–Fock orbitals. The frontier levels are that calculation's too, where the lowest empty one is often a diffuse state, and the dipole is about the centre of mass.", "tests": "Of 464 species that were searched again with twice the starts, 13 came out over 14 kJ/mol lower with outer waters, which is 2.5 powers of ten in a constant, and 13 as much higher. The largest fall was 25 kJ/mol. Of 925 searches of outer waters on ions that had several, 1 ended over 25 kJ/mol above their middle one, or the lower of two. Such a stray is left out, but wouldn't be noticed in a complex with a ligand, which nearly always has only one. In 189 reactions with no outer waters, ωB97M-V/def2-QZVPPD was 2.9 kJ/mol from the main method on average (4.2% of their free energies' mean size). In 189 reactions with no outer waters, ωB97M-V by Psi4 was 0.9 kJ/mol from the main method on average (1.3% of their free energies' mean size).", "runs": "The runs below include those on rival forms, whose warnings needn't apply to the forms that are used."}, "results": [{"model": "with 12 outer waters", "equation": "[Co(C₃H₄N₂)(H₂O)₅]³⁺ + C₃H₄N₂ ⇌ [Co(C₃H₄N₂)₂(H₂O)₄]³⁺ + H₂O", "known_error": "Against 553 binding constants that were measured, or follow from measured constants, ωB97M-V's values with 12 outer waters were 2.5 powers of ten off on average (50% of their mean size), with a mean error of +1.8. The other methods' average misses were: PBE0-D3(BJ) 3.3, r²SCAN-D4 2.9, CCSD(T) 2.5 (on 131). Between like-charged cases that differ only in the ion or the ligand, the 2741 changes were off by 67% of their measured mean size, and 92% of the 1754 of a power of ten or more had the right sign. Within one oxidation state, the 2708 changes were off by 67% of their measured mean size, and 92% of the 1736 of a power of ten or more had the right sign. The check of ωB97M-V, whose marks were 2 powers of ten, 50% and 85%, was missed. For the 270 with a ligand that we class, like this one, as binding by one donor, the mean error was +0.3, with a standard deviation of 1.9. For the 2 with this ion, the mean error was +4.0. Too few have this case's charges or this ligand to give an error for those.", "scatter": "Independent searches of one solute's outer waters scatter by about 6 kJ/mol, which here is a standard deviation of about 1.5 in the value.", "log₁₀ K of binding": {"ωB97M-V": 6.4, "PBE0-D3(BJ)": 6.0, "r²SCAN-D4": 6.7}, "agreement": "The 3 methods agree in sign, and span 0.7, or 11% of ωB97M-V's value. They share the structures and the model of the water, whose errors aren't in that spread."}, {"model": "with no outer waters", "equation": "[Co(C₃H₄N₂)(H₂O)₅]³⁺ + C₃H₄N₂ ⇌ [Co(C₃H₄N₂)₂(H₂O)₄]³⁺ + H₂O", "known_error": "Against 553 binding constants that were measured, or follow from measured constants, ωB97M-V's values with no outer waters were 9.3 powers of ten off on average (185% of their mean size), with a mean error of +9.3. The other methods' average misses were: PBE0-D3(BJ) 10.0, r²SCAN-D4 10.1, LC-ωPBE-D3(BJ) 10.4, CCSD(T) 9.1 (on 188). Between like-charged cases that differ only in the ion or the ligand, the 2741 changes were off by 121% of their measured mean size, and 93% of the 1754 of a power of ten or more had the right sign. Within one oxidation state, the 2708 changes were off by 120% of their measured mean size, and 93% of the 1736 of a power of ten or more had the right sign. The check of ωB97M-V, whose marks were 2 powers of ten, 50% and 85%, was missed. For the 270 with a ligand that we class, like this one, as binding by one donor, the mean error was +6.9, with a standard deviation of 5.1. For the 2 with this ion, the mean error was +27.5. Too few have this case's charges or this ligand to give an error for those.", "log₁₀ K of binding": {"ωB97M-V": 7.3, "PBE0-D3(BJ)": 7.9, "r²SCAN-D4": 7.6, "LC-ωPBE-D3(BJ)": 9.2}, "agreement": "The 4 methods agree in sign, and span 1.9, or 26% of ωB97M-V's value. They share the structures and the model of the water, whose errors aren't in that spread.", "in_another_continuum": {"ωB97M-V in C-PCM": 9.7}}], "free_energy's_parts_kJ_per_mol": {"ωB97M-V energy in a vacuum": -202.8, "ωB97M-V SMD solvation": 144.4, "B3LYP-D4 nuclear motion, with spin and symmetry": 16.9, "total with no outer waters": -41.6, "ωB97M-V change to the model with outer waters": 4.8, "total with 12 outer waters": -36.7}, "species": [{"species": "[Co(C₃H₄N₂)(H₂O)₅]³⁺", "spin": "singlet", "spins_tried": ["singlet", "quintet"], "coordination_number": 6, "shape": "octahedral", "opposite_each_other": ["H₂O and H₂O", "H₂O and H₂O", "H₂O and ring N of C₃H₄N₂"], "bonds_to_the_centre": [{"donor": "ring N of C₃H₄N₂", "B3LYP-D4_lengths_Å": [1.907], "ωB97M-V_bond_orders": [0.47]}, {"donor": "H₂O", "B3LYP-D4_lengths_Å": [1.912, 1.914, 1.915, 1.922, 1.943], "ωB97M-V_bond_orders": [0.36, 0.36, 0.36, 0.35, 0.3]}], "ωB97M-V_charges_e": {"Co": 1.49, "C₃H₄N₂": 0.33, "H₂O, on average": 0.24}, "the_ligands'_movable_protons_are_on": {"ring N": 1}, "most_positive_proton": {"on": "O", "ωB97M-V_charge_e": 0.461, "B3LYP-D4_bond_length_Å": 0.976}, "ωB97M-V_levels_eV": {"highest filled": -10.28, "lowest empty": -1.488}, "ωB97M-V_dipole_D": 13.3, "ωB97M-V_SMD_solvation_energy_kJ_per_mol": -1888.3, "B3LYP-D4_zero_point_energy_kJ_per_mol": 540.9, "symmetry_number": 4, "searched": {"relaxations by the learned potential": 528, "constitutions ranked by DFT": 19, "forms that DFT began to relax": 19}, "its_clusters_with_outer_waters": [{"hydrogen_bonds_given_to_the_outer_waters": 10, "hydrogen_bonds_taken_from_them": 0, "ωB97M-V_charge_on_them_e": 0.93, "B3LYP-D4_bonds_to_the_centre_Å": {"ring N of C₃H₄N₂": [1.919], "H₂O": [1.908, 1.923, 1.923, 1.926, 1.93]}, "ωB97M-V_chemical_potential_less_that_with_no_outer_waters_kJ_per_mol": -101.3}]}, {"species": "C₃H₄N₂", "spin": "singlet", "the_ligands'_movable_protons_are_on": {"ring N": 1}, "most_positive_proton": {"on": "N", "ωB97M-V_charge_e": 0.366, "B3LYP-D4_bond_length_Å": 1.018}, "ωB97M-V_most_negative_donor's_charge_e": -0.34, "ωB97M-V_levels_eV": {"highest filled": -9.419, "lowest empty": 1.356}, "ωB97M-V_dipole_D": 3.29, "ωB97M-V_SMD_solvation_energy_kJ_per_mol": -28.4, "B3LYP-D4_zero_point_energy_kJ_per_mol": 186.8, "symmetry_number": 1, "searched": {"relaxations by the learned potential": 132, "constitutions ranked by DFT": 1, "forms that DFT began to relax": 1}, "its_clusters_with_outer_waters": [{"hydrogen_bonds_given_to_the_outer_waters": 1, "hydrogen_bonds_taken_from_them": 2, "ωB97M-V_charge_on_them_e": -0.06, "ωB97M-V_chemical_potential_less_that_with_no_outer_waters_kJ_per_mol": 16.0}, {"hydrogen_bonds_given_to_the_outer_waters": 1, "hydrogen_bonds_taken_from_them": 2, "ωB97M-V_charge_on_them_e": -0.07, "ωB97M-V_chemical_potential_less_that_with_no_outer_waters_kJ_per_mol": 16.1}, {"hydrogen_bonds_given_to_the_outer_waters": 1, "hydrogen_bonds_taken_from_them": 2, "ωB97M-V_charge_on_them_e": -0.06, "ωB97M-V_chemical_potential_less_that_with_no_outer_waters_kJ_per_mol": 13.5}]}, {"species": "[Co(C₃H₄N₂)₂(H₂O)₄]³⁺", "spin": "singlet", "spins_tried": ["singlet", "quintet"], "coordination_number": 6, "shape": "octahedral", "opposite_each_other": ["H₂O and H₂O", "H₂O and ring N of C₃H₄N₂", "H₂O and ring N of C₃H₄N₂"], "bonds_to_the_centre": [{"donor": "ring N of C₃H₄N₂", "B3LYP-D4_lengths_Å": [1.904, 1.909], "ωB97M-V_bond_orders": [0.47, 0.47]}, {"donor": "H₂O", "B3LYP-D4_lengths_Å": [1.918, 1.928, 1.948, 1.95], "ωB97M-V_bond_orders": [0.36, 0.34, 0.3, 0.29]}], "ωB97M-V_charges_e": {"Co": 1.45, "C₃H₄N₂, on average": 0.33, "H₂O, on average": 0.23}, "the_ligands'_movable_protons_are_on": {"ring N": 2}, "most_positive_proton": {"on": "O", "ωB97M-V_charge_e": 0.46, "B3LYP-D4_bond_length_Å": 0.975}, "ωB97M-V_levels_eV": {"highest filled": -10.265, "lowest empty": -1.289}, "ωB97M-V_dipole_D": 14.75, "ωB97M-V_SMD_solvation_energy_kJ_per_mol": -1741.4, "B3LYP-D4_zero_point_energy_kJ_per_mol": 666.3, "symmetry_number": 2, "searched": {"relaxations by the learned potential": 660, "constitutions ranked by DFT": 20, "forms that DFT began to relax": 24}, "B3LYP-D4_harmonic_wavenumbers_cm⁻¹": "20 62 71 81 112 146 162 185 188 217 219 237 243 247 254 260 263 270 307 339 352 439 461 471 514 575 592 607 624 627 631 647 663 674 683 780 783 834 846 853 872 902 905 918 918 943 946 966 969 1061 1066 1081 1084 1138 1142 1216 1219 1292 1297 1403 1408 1449 1450 1528 1529 1560 1563 1594 1600 1601 1603 3271 3271 3282 3283 3295 3296 3567 3570 3679 3686 3692 3699 3753 3756 3763 3769", "B3LYP-D4_atoms_Å": "Co 0.000 0.000 0.000; C 2.005 1.890 -2.951; C 3.114 1.638 -2.149; C 2.613 0.962 -1.028; N 1.283 0.820 -1.151; N 0.931 1.385 -2.321; H 1.901 2.385 -3.914; H 4.148 1.906 -2.345; H 3.143 0.578 -0.161; C 2.432 0.908 3.086; C 2.777 -0.438 3.002; C 2.001 -0.955 1.956; N 1.236 0.024 1.448; N 1.508 1.145 2.139; H 2.768 1.705 3.746; H 3.494 -0.977 3.616; H 1.958 -1.959 1.545; O -0.657 1.720 0.570; O 0.637 -1.732 -0.522; O -1.294 0.007 -1.458; O -1.333 -0.796 1.177; H -0.848 2.367 -0.135; H -2.190 0.290 -1.197; H -0.965 -1.319 1.912; H -0.058 -2.417 -0.521; H -0.042 1.364 -2.627; H -1.480 1.624 1.086; H 1.018 2.012 1.923; H 1.040 -1.751 -1.410; H -1.972 -1.378 0.725; H -1.398 -0.847 -1.918", "its_clusters_with_outer_waters": [{"hydrogen_bonds_given_to_the_outer_waters": 9, "hydrogen_bonds_taken_from_them": 0, "ωB97M-V_charge_on_them_e": 0.78, "B3LYP-D4_bonds_to_the_centre_Å": {"ring N of C₃H₄N₂": [1.92, 1.921], "H₂O": [1.908, 1.909, 1.928, 1.938]}, "ωB97M-V_chemical_potential_less_that_with_no_outer_waters_kJ_per_mol": -90.4}], "the_first_cluster's_B3LYP-D4_atoms_Å": "Co 0.000 0.000 0.000; C 1.974 1.736 -3.088; C 3.037 0.966 -2.626; C 2.536 0.292 -1.502; N 1.257 0.636 -1.307; N 0.927 1.504 -2.277; H 1.887 2.429 -3.923; H 4.038 0.901 -3.043; H 3.027 -0.417 -0.841; C 2.697 0.879 2.886; C 2.991 -0.479 2.815; C 2.131 -0.990 1.829; N 1.370 -0.001 1.345; N 1.724 1.122 1.989; H 3.103 1.681 3.499; H 3.728 -1.027 3.395; H 2.023 -2.002 1.452; O -0.435 1.817 0.516; O 0.479 -1.792 -0.448; O -1.385 0.035 -1.341; O -1.284 -0.576 1.290; H -0.734 2.389 -0.246; H -2.217 0.491 -1.034; H -0.942 -0.935 2.154; H -0.118 -2.497 -0.070; H 0.002 1.953 -2.289; H -1.207 1.825 1.153; H 1.245 1.994 1.765; H 0.548 -1.957 -1.439; H -2.016 -1.158 0.945; H -1.652 -0.833 -1.752; O -3.463 1.506 -0.554; H -3.353 1.656 0.415; H -4.387 1.252 -0.695; O -2.639 1.982 2.028; H -2.827 2.847 2.423; H -2.753 1.315 2.753; O -1.593 -3.820 3.158; H -2.507 -3.426 3.195; H -1.614 -4.617 3.709; O 0.560 -2.182 -3.041; H -0.419 -2.263 -3.131; H 0.921 -3.040 -3.312; O -3.227 -2.164 0.379; H -2.604 -2.902 0.185; H -3.608 -1.894 -0.470; O -1.053 -3.787 0.475; H -1.165 -3.910 1.452; H -0.831 -4.658 0.113; O -3.974 -1.410 -4.568; H -4.476 -0.621 -4.307; H -3.567 -1.170 -5.416; O -0.569 -1.386 3.719; H -0.772 -2.352 3.673; H 0.362 -1.302 3.976; O -3.945 -2.448 3.054; H -3.687 -1.573 3.417; H -3.888 -2.329 2.082; O -1.420 3.062 -1.621; H -1.478 4.028 -1.678; H -2.328 2.735 -1.442; O -2.132 -2.126 -2.711; H -2.472 -2.914 -2.261; H -2.814 -1.876 -3.388; O -2.905 0.047 3.962; H -2.017 -0.364 4.071; H -3.167 0.351 4.845"}], "run_times": ["a search by a learned potential (OrbMol-v2, with a cheap continuum), with single points and forces by B3LYP-D4 in C-PCM water in PySCF, 2 runs (25 to 28 atoms): 538 to 3,359 s each on 8 vCPUs (AMD EPYC, Intel Xeon).", "relaxation of the likeliest forms by B3LYP-D4 in C-PCM water, in PySCF, 2 runs (25 atoms): 669 to 834 s each on 8 vCPUs (AMD EPYC, Intel Xeon).", "a search by a learned potential (OrbMol-v2, with a cheap continuum and a closed-shell stand-in for the centre), with single points and forces by B3LYP-D4 in C-PCM water in PySCF (25 atoms): 732 s on 8 vCPUs (AMD EPYC).", "relaxation of the likeliest forms by B3LYP-D4 in C-PCM water, in PySCF, 4 runs (28 to 34 atoms): 1,097 to 5,127 s each on 16 vCPUs (AMD EPYC).", "a search by a learned potential (OrbMol-v2, with a cheap continuum), with single points by B3LYP-D4 in C-PCM water in PySCF, 2 runs (3 to 9 atoms): 18 to 88 s each on 8 vCPUs (AMD EPYC).", "relaxation of the likeliest forms by B3LYP-D4 in C-PCM water, in PySCF, 2 runs (3 to 9 atoms): 17 to 26 s each on 4 vCPUs (AMD EPYC).", "vibrations by B3LYP-D4 in C-PCM water, in PySCF, 2 runs (3 to 9 atoms): 5 to 80 s each on 4 vCPUs (AMD EPYC, Intel Xeon).", "def2-TZVPD single points in PySCF, in four functionals in SMD water, and in ωB97M-V also in C-PCM and a vacuum, 9 runs (3 to 25 atoms): 11 to 2,082 s each on 4 vCPUs (AMD EPYC, Intel Xeon).", "vibrations by B3LYP-D4 in C-PCM water, in PySCF, 2 runs (25 to 31 atoms): 876 to 2,293 s each on 16 vCPUs (AMD EPYC, Intel Xeon).", "a search of outer waters by a learned potential (OrbMol-v2, with a cheap continuum), 5 runs (45 to 67 atoms): 779 to 2,164 s each on 32 vCPUs (AMD EPYC, Intel Xeon).", "relaxation with outer waters by B3LYP-D4 in C-PCM water, in PySCF, 4 runs (45 to 61 atoms): 387 to 1,664 s each on 16 vCPUs (AMD EPYC).", "vibrations with outer waters by B3LYP-D4 in C-PCM water, in PySCF, 10 runs (45 to 67 atoms): 1,292 to 5,067 s each on 32 vCPUs (AMD EPYC, Intel Xeon).", "def2-TZVPD single points in PySCF, in three functionals in SMD water, 2 runs (61 to 67 atoms): 997 to 2,192 s each on 32 vCPUs (AMD EPYC).", "def2-TZVPD single points in PySCF, in three functionals in SMD water, 3 runs (45 atoms): 629 to 768 s each on 16 vCPUs (AMD EPYC).", "a search by a learned potential (OrbMol-v2, with a cheap continuum), with single points and forces by B3LYP-D4 in C-PCM water in PySCF, 2 runs (31 to 34 atoms): 489 to 1,814 s each on 16 vCPUs (AMD EPYC, Intel Xeon).", "a search by a learned potential (OrbMol-v2, with a cheap continuum and a closed-shell stand-in for the centre), with single points and forces by B3LYP-D4 in C-PCM water in PySCF (31 atoms): 927 s on 16 vCPUs (AMD EPYC).", "def2-TZVPD single points in PySCF, in four functionals in SMD water, and in ωB97M-V also in C-PCM and a vacuum, 6 runs (31 atoms): 1,544 to 2,611 s each on 8 vCPUs (AMD EPYC, Intel Xeon).", "relaxation with outer waters by B3LYP-D4 in C-PCM water, in PySCF (67 atoms): 1,254 s on 32 vCPUs (AMD EPYC)."]}